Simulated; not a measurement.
{"material": "amorphous Hf₆₃Ta₁₉Y₁₂Si₆ oxide", "nominal_atomic_percent": {"Hf": 20.76, "O": 67.05, "Si": 1.98, "Ta": 6.26, "Y": 3.95}, "how_its_cells_were_made": "The learned potential PET-MAD-S 1.6 cooled 6 melts of about 99 atoms (starting temperature 4200 to 4500 K) at 93 to 99 K/ps, with its pressure corrected to DFT's, to 45% of their starting temperature, and then to 300 K in a few ps. VASP, in r²SCAN+rVV10 without spin, then relaxed each glass's atoms and volume at 0 K. Springs kept the hot anions from pairing. So fast a quench leaves more disorder than a real glass has, and the composition may really crystallise or unmix.", "cell": "Number 1 of 6. One cell's values scatter about the glass's.", "atoms_in_the_cell": {"Hf": 21, "O": 67, "Si": 2, "Ta": 6, "Y": 4}, "structure": {"method": "A learned potential's quench, last relaxed in r²SCAN+rVV10 by our DFT code.", "cubic_cell_side_angstrom": 10.718, "positions_angstrom": {"Hf": [[8.36, 10.45, 3.97], [7.55, 7.16, 8.27], [0.62, 1.81, 5.66], [5.79, 8.25, 4.74], [5.6, 2.32, 8.54], [3.98, 3.43, 0.42], [1.01, 2.57, 1.3], [8.77, 7.17, 4.98], [3.34, 6.78, 3.14], [3.57, 3.04, 3.72], [3.75, 0.38, 6.08], [6.16, 5.32, 2.69], [2.76, 4.09, 7.3], [9.44, 1.64, 9.15], [0.15, 4.55, 4.18], [0.37, 7.26, 2.54], [2.03, 0.99, 8.89], [7.97, 4.55, 10.33], [6.37, 8.67, 1.66], [10.1, 9.12, 8.24], [0.61, 9.3, 5.01]], "O": [[7.14, 7.04, 3.53], [1.57, 6.03, 3.83], [3.64, 4.0, 5.45], [5.22, 0.11, 8.66], [7.54, 1.43, 8.49], [4.41, 9.65, 1.45], [5.51, 6.89, 8.17], [9.76, 8.6, 3.79], [7.48, 1.72, 3.17], [2.17, 6.98, 1.49], [2.95, 0.04, 10.37], [6.29, 3.72, 9.87], [10.09, 8.32, 6.4], [9.7, 5.49, 5.92], [4.72, 4.0, 7.78], [1.05, 7.91, 8.57], [5.58, 3.17, 1.87], [4.1, 8.59, 3.67], [9.56, 2.98, 4.74], [1.03, 4.83, 8.45], [5.22, 1.68, 10.71], [3.05, 6.15, 7.35], [1.51, 8.79, 3.28], [7.32, 3.56, 6.66], [1.58, 2.73, 4.03], [9.56, 3.65, 9.38], [7.7, 9.06, 5.36], [10.64, 3.78, 2.33], [8.08, 9.11, 8.06], [0.67, 1.9, 10.07], [2.08, 8.23, 5.92], [10.6, 8.74, 0.98], [0.93, 3.95, 6.11], [6.99, 6.36, 10.1], [10.12, 0.28, 4.99], [8.64, 5.51, 8.29], [5.24, 6.9, 1.51], [4.99, 9.48, 6.16], [2.02, 4.07, 0.44], [3.4, 7.77, 9.59], [9.35, 7.67, 9.49], [8.16, 8.01, 1.15], [4.08, 1.14, 4.15], [1.9, 0.17, 5.07], [3.37, 2.58, 9.25], [0.79, 0.46, 1.63], [2.82, 10.04, 7.72], [9.02, 10.65, 2.08], [6.46, 4.07, 4.28], [4.89, 6.37, 4.52], [7.64, 4.84, 1.54], [8.36, 2.33, 0.34], [10.34, 6.33, 0.73], [10.04, 2.48, 7.28], [7.64, 0.99, 5.5], [9.72, 10.54, 10.22], [6.64, 10.71, 0.88], [5.21, 1.57, 6.65], [3.98, 4.81, 2.6], [9.72, 6.09, 3.49], [6.52, 9.68, 3.35], [2.98, 2.15, 1.81], [0.17, 0.23, 7.97], [7.16, 6.79, 6.25], [5.82, 8.72, 10.29], [2.3, 1.89, 6.98], [4.04, 5.32, 10.35]], "Si": [[9.47, 7.65, 0.35], [10.21, 10.37, 1.06]], "Ta": [[5.04, 6.88, 10.04], [6.91, 1.81, 1.37], [2.67, 8.02, 7.66], [7.72, 2.79, 5.03], [10.14, 4.42, 7.55], [4.82, 10.49, 10.48]], "Y": [[5.63, 5.11, 6.21], [1.76, 6.07, 10.29], [2.89, 10.47, 2.71], [6.79, 10.5, 7.08]]}}, "density": {"method": "The volume that VASP's r²SCAN+rVV10 gave after the learned potential's quench.", "known_error": "It was 4% from the measured density (root mean square) in 45 oxide glasses and dense films.", "g_per_cm3": 8.52}, "thermal_conductivity": {"method": "Calculated by the harmonic theory of Allen and Feldman, in r²SCAN+rVV10 without spin, by our plane-wave PAW DFT code. That relaxed the cell's atoms again at its volume, to 0.003 eV/Å, and found its force constants by perturbation theory, at 500 eV and Γ. They were interpolated to 4×4×4 wavevectors, with the long-ranged forces of the Born charges. A mode's diffusivity sums its couplings to the others by the heat flux, and we gave that sum's delta function a Gaussian's standard deviation of 1.1 meV, which is four spacings of the lower half of the modes. The modes have Bose–Einstein statistics, and the structure is frozen at every temperature. Anharmonicity, the long free paths of sound waves, any electrons' heat and a film's interfaces are left out.", "known_error": "It usually reads low, and it failed its check on films. For about 55 bulk oxide glasses at room temperature, it gave a median 0.8 of the measured value, and 0.65 to 1.1 for eight in ten. About a quarter of those were measured as diffusivities, which we multiplied by our own heat capacities. For 19 oxide and nitride films the median was 0.8 too, but that range was 0.5 to 1.6, and it predicted the changes between one laboratory's films no better than assuming none. In–Zn and In–Ga–Zn oxides read 0.45 to 0.75, and no oxide of Hf or Zr could be checked. Other temperatures are nearly unchecked, and the cold values can be much lower still, as Si₃N₄'s was at 100 K.", "cautions": ["Some of these results are doubtful; see the notes after them."], "at_300_k_w_per_m_k": 0.815, "along_x_y_and_z_at_300_k_w_per_m_k": [0.797, 0.843, 0.806], "by_temperature_w_per_m_k": {"100 K": 0.404, "150 K": 0.556, "200 K": 0.671, "250 K": 0.755, "300 K": 0.815, "400 K": 0.892, "500 K": 0.934, "600 K": 0.96}, "notes_on_the_results": {"cautions": ["In this cell, some interpolated modes away from Γ are imaginary, and are left out."]}}, "dielectric_response": {"method": "Perturbation theory in r²SCAN+rVV10 by our DFT code, on a shifted 2×2×2 mesh, with the ions' part from the harmonic modes at Γ. One soft mode can dominate that part in a cell.", "known_error": "These weren't themselves checked against measurements. In 356 oxide cells both constants were a median 2% above those of a method in VASP, whose static constant erred by about 25% against measured oxides. That one was 1.6 to 1.8 times too high for five of nine films with much La or Zr, and only 0.4 to 0.6 of the four highest measured constants, those of Nb₂O₅, SrTa₂O₆, LaLuO₃ and a bismuth borate.", "electronic_dielectric_constant": 4.32, "static_dielectric_constant": 20.0, "mean_born_charges_e": {"Hf": 5.0, "O": -2.43, "Si": 3.63, "Ta": 5.71, "Y": 4.04}}, "run_times": ["r²SCAN+rVV10 relaxation, perturbation theory with a field and Allen–Feldman sums in our DFT code (100 atoms): 703 s on 16 vCPUs (AMD EPYC)."]}